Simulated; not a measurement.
{"formula": "HfCr2Ga4", "space_group": "I4/mmm", "property": "plasma frequency and Fermi velocity", "method": {"name": "r²SCAN", "program": "The DFT code and BoltzTraP2 26.3.1", "known_error": "In our tests on 28 metals, its plasma frequencies missed the measured ones by 13% in the median and were mostly too high, most of all in the magnets Fe and FeSn, at 1.7 and 2.6 times the measured."}, "notes": ["BoltzTraP2 interpolated the bands from 100 irreducible k-points. The sums over the Fermi surface are at 300 K, without spin–orbit coupling. The plasma frequency is Drude's, unscreened. All electrons are taken to have one mean free path λ, which isn't calculated. Correlations that make electrons heavier are left out.", "These are the figures of the magnetic order that is given, and can change much with that order.", "The remaining notes are on the crystal's structure and ground state.", "r²SCAN puts the magnetic metals Cr, Fe and Co too low in energy beside many of their compounds, so one that has been made can seem unstable, most of all where that element is among its competing phases.", "r²SCAN can give a metal moments that are too large, or that the real one lacks, and can choose the wrong order."], "structure": {"cell": {"a": 6.484, "c": 5.185}, "sites": [["Hf", "2a", 0, 0, 0], ["Cr", "4d", 0, 0.5, 0.25], ["Ga", "8h", 0.3045, 0.3045, 0]], "relaxed_in": "r²SCAN", "starting_structure": "a calculated one from the Alexandria database"}, "values": {"plasma_frequency_eV": 1.81, "rms_fermi_velocity_1e5_m_per_s": 2.98, "resistivity_times_mean_free_path_1e-16_ohm_m2": 49.8, "lowest_plasma_frequency_eV": 1.73, "highest_plasma_frequency_eV": 1.85, "resistivity_times_mean_free_path_along_best_axis_1e-16_ohm_m2": 47.9, "resistivity_times_mean_free_path_along_worst_axis_1e-16_ohm_m2": 50.8}, "ground_state": {"method": "r²SCAN", "program": "dft", "energy_above_hull_meV_per_atom": 61, "magnetic_order": "antiferromagnetic"}, "notes_on_the_results": {"notes": ["The plasma frequency is 1.85 eV in the ab plane and 1.73 along c, with a root mean square of 1.81. On their own k-mesh, these sums have 0.22 states per eV and atom at the Fermi level.", "The resistivity times λ is 50.8 × 10⁻¹⁶ Ω m² in the ab plane and 47.9 along c, with a harmonic mean of 49.8."]}, "run_times": {"this_property": ["r²SCAN single point with band energies, 3 runs (14 atoms, 384 k-points, spin-polarised): from 22 s (bands at 100 k-points) to 77 s (bands at 320 k-points) on 16 vCPUs, summing to 2.1 min.", "BoltzTraP2, band interpolation and Boltzmann transport, 2 runs (14 atoms, 12 bands): 5 s (48 irreducible k-points) and 5 s (100 irreducible k-points) on 4 vCPUs (AMD EPYC).", "Together these used 35 vCPU-minutes."]}}